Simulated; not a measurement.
{"formula": "CaLaMnSnO6", "space_group": "P1", "property": "relaxed structure and formation energy", "method": {"name": "r²SCAN+U (U = 1.7 eV on Mn)", "program": "dft", "known_error": "On oxides and halides with a U in our tests, it missed measured formation enthalpies by 0.03 eV per atom and volumes by 1% on average. Its competing phases and elements may have used any of our builds. Put on one zero, their energies agreed within 0.13 meV per atom in nine of ten, but about one magnetic run in fifty ended in another state."}, "notes": ["A learned potential took the relaxation's first steps, and DFT finished it. No distortion of lower symmetry was looked for, except any that an order of spins or orbitals brings, so the crystal may be unstable against one.", "The values with spin–orbit coupling rest on a further run, with no atom moved and the spins started along c. All the others leave it out.", "The hull is built from a list of measured and predicted phases of these elements, in the same method. Most of those were relaxed by a learned potential and then loosely by DFT, which in a few left the potential's cell as it was.", "The energies of the metals with a U, and of O₂, F₂ and Cl₂, each have a shift that is fitted to measured formation enthalpies.", "A label such as Ca1 counts that element's sites, in the structure's order.", "In our tests on oxides, the gap in r²SCAN with a U missed measured ones by 0.5 eV on average, and was about as often too wide as too narrow.", "r²SCAN+U can choose the wrong magnetic order, or give one to a crystal that really has none.", "With a U, an order of the d orbitals can distort a crystal far more than it really does."], "caution": "Some of these results are doubtful; see the notes after them.", "values": {"formation_energy_eV_per_atom": -2.761, "energy_above_hull_meV_per_atom": 40, "band_gap_eV": 1.09, "gap_is_direct": false, "least_direct_gap_eV": 1.23, "density_g_per_cm3": 5.97, "volume_Å3_per_atom": 12.47, "magnetic_order": "ferromagnetic", "kind_of_order_is_decided_in_this_method": false, "net_moment_μB_per_formula_unit": 4.0, "formation_energy_with_spin_orbit_eV_per_atom": -2.759, "band_gap_with_spin_orbit_eV": 1.09, "dimensions_of_bonding": 3, "is_polar": true, "nearest_neighbours_Å": {"Mn–O": 1.93, "Sn–O": 2.02, "Ca–O": 2.35, "La–O": 2.38}, "neighbours": {"Ca1 and Ca2": "8 O at 2.35 to 2.86 Å [more O from 3.31 Å]", "La1 and La2": "8 O at 2.38 to 2.82 Å [2 more O at 3.27 to 3.36 Å]", "Mn1 and Mn2": "6 O (4 at 1.93 to 1.95 and 2 at 2.21 to 2.28 Å) [MnO₆ octahedron, uneven bonds, angles 86 to 95°]", "Sn1 and Sn2": "6 O at 2.02 to 2.09 Å [SnO₆ octahedron, angles 87 to 93°]", "O1, O6, O7 and O12": "1 Mn at 1.93 to 1.95 Å, 1 Sn at 2.07 to 2.08 Å (Mn–O–Sn 147 to 151°), 1 La at 2.41 to 2.58 Å and 1 Ca at 2.37 to 2.49 Å", "O2 and O3": "1 Sn at 2.02 Å, 1 Mn at 2.21 to 2.22 Å, 1 La at 2.38 to 2.40 Å and 2 Ca at 2.56 to 2.72 Å", "O4 and O5": "1 Mn at 1.94 to 1.95 Å, 1 Sn at 2.08 to 2.09 Å (Mn–O–Sn 148 to 149°), 1 Ca at 2.41 to 2.42 Å and 2 La at 2.76 to 2.82 Å", "O8 and O9": "1 Mn at 1.94 to 1.95 Å, 1 Sn at 2.07 Å (Mn–O–Sn 150 to 151°), 1 La at 2.43 Å and 2 Ca at 2.69 to 2.86 Å", "O10 and O11": "1 Sn at 2.03 to 2.04 Å, 1 Mn at 2.27 to 2.28 Å, 1 Ca at 2.35 to 2.37 Å and 2 La at 2.60 to 2.72 Å"}, "shortest_distances_of_other_pairs_Å": {"Ca–Sn": 3.2, "Ca–Mn": 3.21, "La–Mn": 3.25, "La–Sn": 3.25, "Ca–La": 3.78, "Mn–Sn": 3.86}, "lowest_mixture_of_other_formulas": [{"formula": "La2Sn2O7", "space_group": "Fd-3m", "share_of_atoms": 0.367, "formation_energy_eV_per_atom": -2.907, "structure_is_from": "the Materials Project"}, {"formula": "CaMn2O4", "space_group": "Pbcm", "share_of_atoms": 0.233, "formation_energy_eV_per_atom": -2.469}, {"formula": "Ca2SnO4", "space_group": "Pbam", "share_of_atoms": 0.233, "formation_energy_eV_per_atom": -2.816, "structure_is_from": "the Materials Project"}, {"formula": "LaMnO3", "space_group": "Pnma", "share_of_atoms": 0.167, "formation_energy_eV_per_atom": -3.01, "structure_is_from": "the Materials Project"}], "energy_above_that_mixture_meV_per_atom": 40}, "structure": {"cell": {"a": 5.617, "b": 5.745, "c": 7.746, "alpha": 89.4, "beta": 89.52, "gamma": 86.14}, "sites": [["Ca", "1a", 0, 0, 0], ["Ca", "1a", 0.4891, 0.6028, 0.4982], ["La", "1a", 0.0069, 0.0951, 0.5012], ["La", "1a", 0.5189, 0.509, 0.0011], ["Mn", "1a", 0.0059, 0.5537, 0.2522], ["Mn", "1a", 0.5034, 0.0508, 0.7513], ["Sn", "1a", 0.0071, 0.5519, 0.7503], ["Sn", "1a", 0.5038, 0.0496, 0.2492], ["O", "1a", 0.0918, 0.5827, 0.0099], ["O", "1a", 0.2028, 0.8294, 0.7036], ["O", "1a", 0.2211, 0.8563, 0.2945], ["O", "1a", 0.2945, 0.3574, 0.2977], ["O", "1a", 0.314, 0.3401, 0.6999], ["O", "1a", 0.409, 0.0797, 0.9912], ["O", "1a", 0.589, 0.0175, 0.5094], ["O", "1a", 0.7061, 0.7706, 0.8011], ["O", "1a", 0.7149, 0.7445, 0.2088], ["O", "1a", 0.7893, 0.2393, 0.2022], ["O", "1a", 0.8164, 0.2696, 0.8008], ["O", "1a", 0.9098, 0.5251, 0.4929]], "relaxed_in": "r²SCAN+U (U = 1.7 eV on Mn)", "before_relaxation": {"source": "a calculated one from the Alexandria database", "space_group": "Pc", "cell": {"a": 5.604, "b": 5.86, "c": 9.6, "beta": 125.18}, "sites": [["Ca", "2a", 0, 0.1919, 0], ["La", "2a", 0.4708, 0.3051, 0.4963], ["Mn", "2a", 0.733, 0.2476, 0.2462], ["Sn", "2a", 0.2348, 0.2461, 0.7487], ["O", "2a", 0.0726, 0.0558, 0.2915], ["O", "2a", 0.3942, 0.4461, 0.2004], ["O", "2a", 0.474, 0.0552, 0.6952], ["O", "2a", 0.5932, 0.2781, 0.0063], ["O", "2a", 0.8834, 0.2179, 0.488], ["O", "2a", 0.9937, 0.4391, 0.8005]]}}, "notes_on_the_results": {"notes": ["The crystal's relaxation began in space group Pc with 20 atoms in the primitive cell, and didn't keep that symmetry.", "Through its 8 O, each Ca shares faces with 1 Mn and 1 Sn, edges with 4 La, 2 Mn and 2 Sn, and corners with 4 Ca, 2 La, 1 Mn and 1 Sn. Through its 8 O, each La shares faces with 1 Mn and 1 Sn, edges with 4 Ca, 2 Mn and 2 Sn, and corners with 2 Ca, 4 La, 1 Mn and 1 Sn. Through its 6 O, each Mn shares faces with 1 Ca and 1 La, edges with 2 Ca and 2 La, and corners with 1 Ca, 1 La and 6 Sn. Through its 6 O, each Sn shares faces with 1 Ca and 1 La, edges with 2 Ca and 2 La, and corners with 1 Ca, 1 La and 6 Mn.", "The formation energy is relative to fcc Ca, double hcp La, Mn's fitted energy, grey Sn and O₂'s fitted energy.", "Another structure of this formula, one from the Materials Project in space group Pc, lies 8 meV per atom above the crystal.", "The magnetic order is undecided, since an order that lay near or below parallel spins in rougher runs has no final run on this structure.", "The gap depends on the magnetic order: on the k-points of the final runs in r²SCAN+U, an order with opposed spins at +1.9 meV per Mn has a gap about 0.6 eV wider than the given order's.", "Occupations of the d shells' natural orbitals, out of 1 for each spin, with U = 1.7 eV on Mn: Mn2, majority 1.00, 0.99 × 2, 0.98, 0.45 and minority 0.24, 0.14, 0.09, 0.07 × 2; Mn1, majority 1.00, 0.99 × 2, 0.98, 0.45 and minority 0.24, 0.14, 0.09, 0.07, 0.06.", "The electrons with a U may settle in several states, and this is the lowest that a search found in this cell. The orbitals with a U have less symmetry than the starting structure, and the atoms were free to follow.", "The band gap is indirect, from Γ to a point near k = (0.24, 0.24, 0.04). Both edges of the gap belong to the majority spin. The least direct gap within one spin lies at Γ. Here k is in the reciprocal axes of the conventional cell."]}, "run_times": {"relaxation_and_ground_state": ["The learned potential PET-OMat, first guess at the structure, which DFT may not use (20 atoms): 12 s on 4 vCPUs (AMD EPYC).", "r²SCAN+U single point, 2 runs (20 atoms, 36 k-points, spin-polarised): 32 to 35 s each on 4 vCPUs (AMD EPYC).", "r²SCAN+U single point, 55 runs (spin-polarised): from 14 s (20 atoms, 72 k-points, light settings) to 2.9 min (40 atoms, 96 k-points) on 16 vCPUs, summing to 35 min.", "r²SCAN+U search for the lowest filling of the orbitals, 2 runs (20 atoms, 12 k-points, spin-polarised, light settings): 22 to 35 s each on 4 vCPUs (AMD EPYC).", "r²SCAN+U search for the lowest filling of the orbitals (40 atoms, 8 k-points, spin-polarised, light settings): 24 s on 16 vCPUs (AMD EPYC).", "r²SCAN+U relaxation, 4 runs (spin-polarised): from 27 s (20 atoms, 36 k-points, 5 steps) to 66 s (40 atoms, 16 k-points, 11 steps) on 16 vCPUs (AMD EPYC), summing to 3.0 min.", "r²SCAN+U single point with band energies, 4 runs (20 atoms, spin-polarised): from 21 s (24 k-points, bands at 19 k-points) to 58 s (150 k-points, bands at 144 k-points) on 16 vCPUs (AMD EPYC), summing to 3.1 min.", "r²SCAN+U+SOC single point with band energies (20 atoms, 24 k-points, bands at 19 k-points): 2.2 min on 16 vCPUs (AMD EPYC).", "Together these used 12 vCPU-hours."]}}